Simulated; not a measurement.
{"formula": "Na3Rh2PuS6", "space_group": "C2/m", "property": "magnetic ordering temperature, exchange couplings and magnons", "method": {"name": "r²SCAN fit to collinear orders' energies, with a classical Monte Carlo", "program": "The DFT code and UppASD 6.0.2", "known_error": "Our tests had too few crystals with such spins to give its error."}, "notes": ["These values belong to the calculated collinear order, which may well not be the real one, and another order would have others.", "The couplings are from the energies of collinear orders, with the relaxed crystal held. 10 runs were made, in cells of up to 24 atoms. The k-meshes have 48 to 50 points.", "The Curie–Weiss temperature is much rougher than an ordering temperature, and can have the wrong sign where couplings compete.", "With the same couplings, quantum spins S would have mean-field and Curie–Weiss temperatures (S + 1)/S times as large as these classical ones.", "The remaining notes are on the crystal's structure and ground state.", "A partly filled 5f shell has several states in r²SCAN, and a calculation can end in one that is up to 0.1 eV per atom above the lowest, with another gap and another ranking of the magnetic orders.", "r²SCAN puts the filled 5f levels of plutonium too high and the empty ones too low, so the real gap may be much wider than r²SCAN's.", "With spin–orbit coupling a gap in r²SCAN is usually too narrow, so it needn't be nearer the real one than the gap without.", "r²SCAN can choose the wrong magnetic order, or give one to a crystal that really has none."], "caution": "Some of these results are doubtful; see the notes after them.", "values": {"neel_temperature_K": null}, "structure": {"cell": {"a": 6.292, "b": 10.902, "c": 7.04, "beta": 107.7}, "sites": [["Na", "2a", 0, 0, 0], ["Na", "4g", 0, 0.3412, 0], ["Rh", "4h", 0, 0.167, 0.5], ["Pu", "2d", 0, 0.5, 0.5], ["S", "4i", 0.2011, 0, 0.7096], ["S", "8j", 0.244, 0.1854, 0.2908]], "relaxed_in": "r²SCAN", "starting_structure": "a calculated one from the Alexandria database"}, "ground_state": {"method": "r²SCAN", "program": "dft", "energy_above_hull_meV_per_atom": 43, "magnetic_order": "antiferromagnetic"}, "notes_on_the_results": {"notes": ["Because of the f moments of Pu, none of the figures below is given as a value.", "They are fitted to E = −Σ J e·e over pairs of unit vectors, so a positive J favours parallel spins. There are 5 couplings, out to 8.7 Å, which take in those of longer bonds. They have as many terms as there are energies, so nothing tests the fit. The spins are Pu 5.0 μB, by the orders' net moments. Spin–orbit coupling is left out, and the functional describes the f moments of Pu badly, so what follows may be far from the truth.", "The chief couplings in meV, each with the first atom's number of such neighbours and how their spins lie: Pu–Pu −2.51 (2 at 6.29 Å, opposed), −2.45 (4 at 6.29 Å, half opposed), +0.02 (2 at 7.04 Å, parallel), −0.13 (2 at 7.89 Å, opposed), −0.10 (4 at 8.70 Å, half opposed).", "All of one atom's couplings add up to: Pu +5.32 meV. In such a sum each counts as positive where it favours this order. In the model, parallel spins lie 10 meV per spin above this order, with the structure held.", "Cooled in UppASD, the model ends in a spiral or canted state, 1.2 meV per spin below this order. That gain is 31.8% of the cooled state's energy. In that state the Pu–Pu pairs at 6.29 Å that are parallel in this order have a mean cosine of −0.50, and the Pu–Pu pairs at 6.29 Å that are opposed in this order have a mean cosine of −0.50.", "In a classical Monte Carlo (UppASD) the cooled state orders at 13 K, against 30 K in mean field. That state isn't the collinear order that was calculated. The Curie–Weiss temperature is −60 K for these classical spins.", "The remaining notes are on the crystal's structure and ground state.", "The ground state's moments on plutonium are the spins alone, without the orbital moments that spin–orbit coupling brings. The real moments on plutonium, and their order, may be quite different, or they may vanish."]}, "run_times": {"this_property": ["r²SCAN single point, 10 runs (24 atoms, spin-polarised): from 26 s to 1.9 min (both of those: 48 k-points) on 16 vCPUs, summing to 9.3 min.", "UppASD, classical Heisenberg Monte Carlo temperature scan with the model's ground state (2 spins and 14 couplings per cell, supercells of some thousands of spins): 92 s on 16 vCPUs (AMD EPYC).", "Together these used 2.9 vCPU-hours."]}}